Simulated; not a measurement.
{"material": "bilayer GeAs", "family": "bilayers of layered halides, oxides and other crystals", "design": {"layer": "GeAs"}, "joint": "bilayer GeAs", "method": "Two layers in vacuum, at 0 K, with their atoms and lattice relaxed in r²SCAN+rVV10 (PAW, 500 eV, and 700 eV for the lattice). They are also pressed up to 1.2 Å closer and relaxed again, and the lower minimum is kept. Stiffnesses are those between the layers' centres of mass, with each plane of atoms free to move as a whole, and that for shear is the mean of two directions. The parted layers keep the joint's lattice. Where a crystal has two unlike gaps that alternate, only one is calculated. Band gaps are found on a k-mesh, where any spin–orbit shift is r²SCAN's, and any shift to HSE06 is interpolated from a mesh that may be coarser. Energies and forces have no spin–orbit coupling or dipole correction. No other stacking, magnetic order or charge-density wave is sought.", "check_against_measurements": {"summary": "The gap was compared with those of 43 bulk crystals (Crystallography Open Database), 36 of them with halogens outermost. On the 40 that gave a value it was 0.02 Å too wide on average, and 0.11 Å off in a change between two of them, against 1.0 Å for predicting none. Only three had gaps under 2 Å, which came out about 0.16 Å too narrow, and without them the error is 0.09 Å against 0.46. All but one had at most 8 atoms in a layer's cell, as only half of the list does. The comparison leaves out hydroxides, which are unchecked, and five layers with pnictogens outermost that had been compared earlier, one of which was 1.1 Å wider than its bulk crystal. The stiffnesses were compared with 13 crystals' each, nearly all from a bulk crystal's elastic constants or vibrations, which needn't be a bilayer's. A change in the shear stiffness was off by a factor of 2.3, against 2.7 for predicting none, and one in the normal stiffness by a factor of 2.6, which is no better than predicting none. Without that same pnictogen the factors are 1.5 and 1.9. The work of separation is unchecked.", "properties": {"gap between the layers": {"bar": "met", "least_change_taken_as_resolved": "0.35 Å"}}, "failed": {"normal stiffness": "an error in a change of 0.96 in the logarithm, against a bar of 0.25 and 0.88 for predicting no change"}}, "start": "The layers began as they lie in a library's structure of the crystal, in space group 12, which a learned potential had relaxed. Their gap began at 2.13 Å. Once relaxed, they were pressed 1.2 Å closer and relaxed again, which led to the same energy, within 0.002 J/m².", "spins": "The calculation has no spin polarisation.", "k_mesh": [15, 5], "values": {"normal_stiffness_GPa_per_nm": 33.9, "breathing_mode_per_cm": 22.6, "breathing_mode_share_of_rigid_motion": 0.67, "shear_stiffness_GPa_per_nm": 30.0, "shear_modes_per_cm": [19.6, 24.2], "gap_between_outermost_nuclei_angstrom": 1.873, "nearest_atoms": "As–As", "nearest_distance_angstrom": 3.52, "work_of_separation_J_per_m2": 0.296, "rigid_pull_angstrom_and_J_per_m2": [[-0.3635, 0.0301], [-0.1835, 0.0067], [-0.0035, 0.0], [0.1765, 0.0049], [0.3565, 0.0177], [0.5365, 0.0355], [0.7165, 0.0561], [0.8965, 0.0778], [1.0765, 0.0994]], "one_layer_as_it_lies_in_the_joint": {"method": "HSE06 plus r²SCAN's spin–orbit shift", "band_gap_eV": 2.2}, "bilayer": {"method": "HSE06 plus r²SCAN's spin–orbit shift", "band_gap_eV": 1.68}}, "structure_before_relaxing": {"lattice_angstrom": [[3.8454, 0.0, 0.0], [-1.9227, 11.2345, 0.0], [0.0, 0.0, 27.0]], "symbols": ["Ge", "As", "As", "Ge", "Ge", "Ge", "As", "As", "As", "Ge", "Ge", "As", "Ge", "As", "As", "Ge", "Ge", "Ge", "As", "As", "As", "Ge", "Ge", "As"], "positions_angstrom": [[1.923, 0.61, 11.255], [0.0, 1.674, 12.435], [0.0, 9.408, 11.758], [1.923, 0.553, 8.776], [0.0, 3.739, 11.054], [1.923, 8.974, 10.222], [1.923, 10.34, 8.112], [1.923, 2.617, 7.394], [1.923, 5.186, 11.718], [0.0, 3.681, 8.575], [1.923, 6.551, 9.608], [0.0, 6.118, 8.071], [0.0, 4.901, 18.425], [1.923, 5.966, 19.606], [0.0, 2.465, 18.929], [0.0, 4.844, 15.946], [1.923, 8.03, 18.224], [1.923, 2.031, 17.392], [1.923, 3.397, 15.282], [0.0, 6.908, 14.565], [0.0, 9.477, 18.888], [1.923, 7.972, 15.745], [0.0, 10.843, 16.778], [1.923, 10.409, 15.242]], "layer": [0, 0, 0, 0, 0, 0, 0, 0, 0, 0, 0, 0, 1, 1, 1, 1, 1, 1, 1, 1, 1, 1, 1, 1]}, "structure": {"lattice_angstrom": [[3.7637, 0.0, 0.0], [-1.8819, 10.9649, 0.0], [0.0, 0.0, 25.92]], "symbols": ["Ge", "As", "As", "Ge", "Ge", "Ge", "As", "As", "As", "Ge", "Ge", "As", "Ge", "As", "As", "Ge", "Ge", "Ge", "As", "As", "As", "Ge", "Ge", "As"], "positions_angstrom": [[1.882, 0.599, 10.852], [0.0, 1.632, 12.025], [0.0, 9.18, 11.356], [1.882, 0.534, 8.403], [0.0, 3.641, 10.636], [1.882, 8.757, 9.832], [1.882, 10.07, 7.736], [1.882, 2.551, 7.021], [1.882, 5.066, 11.299], [0.0, 3.596, 8.188], [1.882, 6.396, 9.21], [0.0, 5.984, 7.683], [0.0, 4.78, 17.736], [1.882, 5.826, 18.902], [0.0, 2.393, 18.24], [0.0, 4.735, 15.287], [1.882, 7.842, 17.521], [1.882, 1.98, 16.714], [1.882, 3.31, 14.625], [0.0, 6.744, 13.898], [0.0, 9.271, 18.188], [1.882, 7.777, 15.071], [0.0, 10.585, 16.092], [1.882, 10.161, 14.568]], "layer": [0, 0, 0, 0, 0, 0, 0, 0, 0, 0, 0, 0, 1, 1, 1, 1, 1, 1, 1, 1, 1, 1, 1, 1]}, "run_times": ["r²SCAN+rVV10 relaxation of the lattice in the DFT code, 2 runs (24 atoms): 479 to 726 s each on 16 vCPUs (AMD EPYC).", "r²SCAN+rVV10 relaxation, 3 runs (12 to 24 atoms): 82 to 111 s each on 16 vCPUs (AMD EPYC, Intel Xeon).", "r²SCAN+rVV10 single points, 15 runs (24 atoms): 173 to 1,419 s each on 16 vCPUs (AMD EPYC, Intel Xeon).", "r²SCAN+rVV10 band edges, 4 runs (12 to 24 atoms): 21 to 50 s each on 16 vCPUs (AMD EPYC, Intel Xeon).", "r²SCAN spin–orbit band edges (12 atoms): 320 s on 16 vCPUs (AMD EPYC).", "HSE06 band edges, 2 runs (12 to 24 atoms): 307 to 2,344 s each on 16 vCPUs (AMD EPYC).", "r²SCAN spin–orbit band edges (24 atoms): 847 s on 60 vCPUs (AMD EPYC)."]}